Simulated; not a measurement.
{"formula": "MgPdAgAu", "space_group": "F-43m", "property": "Bader charges", "method": {"name": "r²SCAN, with Bader's analysis of the density", "program": "our DFT code", "known_error": "In our tests on over 100 crystals, our DFT code's and VASP's mean charges of an element differed by 0.01 e in the median, and by about 0.3 e at most, in perchlorates, where our DFT code's match a calculation with all the electrons."}, "notes": ["A Bader charge is not an oxidation state: in a salt it's usually smaller, and in an alloy it also counts how the atoms share the space.", "Our own script averages the atoms' charges, and gives any maximum of the density on a bond between two like atoms of a non-metal or metalloid to those atoms.", "Electrons between the atoms, as in an electride, count as an atom's unless the density has a maximum there.", "The values leave out spin–orbit coupling."], "structure": {"cell": {"a": 6.432}, "sites": [["Mg", "4a", 0, 0, 0], ["Pd", "4c", 0.25, 0.25, 0.25], ["Ag", "4b", 0.5, 0.5, 0.5], ["Au", "4d", 0.75, 0.75, 0.75]], "relaxed_in": "r²SCAN", "starting_structure": "a calculated one from the Open Quantum Materials Database"}, "values": {"mean_charges_e": {"Mg": 1.62, "Pd": -0.66, "Ag": -0.01, "Au": -0.95}, "mean_basin_volumes_Å3": {"Mg": 5.7, "Pd": 20.6, "Ag": 16.6, "Au": 23.6}}, "ground_state": {"method": "r²SCAN", "program": "our DFT code", "energy_above_hull_meV_per_atom": 62, "magnetic_order": "none"}, "run_times": {"this_property": ["Our DFT code, r²SCAN single point with Bader charges (4 atoms, 15×15×15 k-mesh): 12 s on 4 vCPUs (AMD EPYC)."]}}